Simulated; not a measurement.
{"formula": "KEu(CO3)2", "space_group": "C2/c", "property": "Mössbauer parameters", "of": {"nucleus": "151Eu"}, "method": {"name": "r²SCAN", "program": "dft", "known_error": "In our tests its isomer shifts missed 26 measured ones by 1.3 mm/s on average, of a range of 14."}, "notes": ["The parameters are for atoms at rest. Velocities are for the γ ray of 21.54 keV. The coupling is eQVzz, for the ground level's tabulated quadrupole moment Q of +903 mb (Stone, IAEA, INDC(NDS)-0833, 2021).", "The isomer shift is against EuF₃, from the density at the nucleus by a straight line that is fitted to the measured shifts of 26 sites. It spreads the shifts of Eu(II) about half as widely again as they are measured. For Eu(III) it has held only in oxides and a fluoride. Beside Cl and Br, r²SCAN left that ion partly divalent, and its shift 4 mm/s too low. We haven't compared this nucleus's calculated couplings with measured ones.", "Spin–orbit coupling is left out, which can move the gradients at and beside Eu. In our tests it moved some heavy elements' by next to nothing, and Bi's in Bi₂Se₃ by over half.", "The gradients are those of the magnetic state, whose order, uneven filling of the orbitals or slight distortion can give a site a gradient or an asymmetry that the structure's symmetry forbids.", "The remaining notes are on the crystal's structure and ground state.", "r²SCAN puts Eu's filled 4f levels too high, which narrows the gap of a compound of divalent Eu or closes it, and its volume can be 5% too small. It also binds trivalent Eu too weakly, by about 0.6 eV for each Eu atom beyond its usual error, in our test against measurement.", "Beside the open 4f shell of trivalent Ce, Eu or Yb, the gap in r²SCAN usually opens at the 4f levels, and was 4 to 8 times too narrow in our tests on five oxides.", "r²SCAN can choose the wrong magnetic order, or give one to a crystal that really has none."], "caution": "The crystal's structure or ground state is in some doubt; see the notes after the results.", "structure": {"cell": {"a": 8.579, "b": 9.697, "c": 6.961, "beta": 111.19}, "sites": [["K", "4e", 0, 0.1301, 0.25], ["Eu", "4e", 0, 0.5981, 0.25], ["C", "8f", 0.2372, 0.3825, 0.2656], ["O", "8f", 0.0915, 0.3867, 0.1156], ["O", "8f", 0.1707, 0.223, 0.7079], ["O", "8f", 0.2234, 0.0131, 0.6141]], "relaxed_in": "r²SCAN", "starting_structure": "a calculated one from the Alexandria database"}, "values": {"sites": {"Eu": {"isomer_shift_mm_per_s": -0.1, "quadrupole_coupling_mm_per_s": null}}}, "ground_state": {"method": "r²SCAN", "program": "dft", "energy_above_hull_meV_per_atom": 0, "magnetic_order": "ferromagnetic"}, "notes_on_the_results": {"notes": ["At Eu the calculation gives a quadrupole coupling eQVzz of +6.78 mm/s, from Vzz = +5.40 at 60° to its shortest bond (to O) and η = 0.23, with Vzz in 10²¹ V/m².", "No quadrupole coupling is given as a value, since the f shell isn't half full, and this calculation can't be relied on for which of its orbitals are filled.", "No hyperfine field is given, since in our tests at Eu and Gd its contact part was 3 to 8 times the whole measured field.", "The remaining notes are on the crystal's structure and ground state.", "Its Eu has a moment of about 6 μB, which marks it as trivalent, or nearly so. The real trivalent ion has no moment in its ground state, since its orbital moment, which is left out here, cancels its spin. r²SCAN also puts its one empty majority-spin 4f level at or just above the Fermi level, which closes any real gap or makes it far too narrow."]}, "run_times": {"this_property": ["r²SCAN single point with electric field gradients (20 atoms, 192 k-points, spin-polarised): 61 s on 16 vCPUs (Intel Xeon)."]}}